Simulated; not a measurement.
{"formula": "CaCu3(P2O7)2", "space_group": "P2_1/c", "property": "band gap", "method": {"name": "HSE06, without phonons or spin–orbit coupling", "program": "dft", "known_error": "In our tests on nine magnetic oxides of copper, HSE06's gap was always wider than the measured one, by 1.4 eV on average."}, "notes": ["Excitations within a partly filled d shell can absorb light far below this gap.", "Coordinates of k are in the reciprocal axes of the conventional cell.", "The remaining notes are on the crystal's structure and ground state.", "r²SCAN can choose the wrong magnetic order, or give one to a crystal that really has none."], "caution": "The crystal's structure or ground state is in some doubt; see the notes after the results.", "structure": {"cell": {"a": 7.25, "b": 7.702, "c": 9.383, "beta": 109.84}, "sites": [["Ca", "2a", 0, 0, 0], ["Cu", "2b", 0.5, 0, 0], ["Cu", "4e", 0.3111, 0.1305, 0.4791], ["P", "4e", 0.0943, 0.0488, 0.6987], ["P", "4e", 0.3956, 0.7134, 0.1966], ["O", "4e", 0.1174, 0.5081, 0.8211], ["O", "4e", 0.1277, 0.1812, 0.5891], ["O", "4e", 0.1827, 0.6334, 0.1688], ["O", "4e", 0.2007, 0.0969, 0.8638], ["O", "4e", 0.3481, 0.6126, 0.6146], ["O", "4e", 0.4882, 0.72, 0.3699], ["O", "4e", 0.5004, 0.5918, 0.1236]], "relaxed_in": "r²SCAN", "starting_structure": "a calculated one from the Materials Project"}, "values": {"band_gap_eV": 3.91, "gap_type": "indirect, but nearly direct", "valence_top_at": "Γ", "conduction_bottom_at": "zone-boundary point k = (0, 0, 0.5)", "least_direct_gap_eV": 3.92, "least_direct_gap_at": "Γ", "sizes_of_the_largest_moments_within_atomic_spheres_μB": {"Cu": 0.81}}, "ground_state": {"method": "r²SCAN", "program": "dft", "energy_above_hull_meV_per_atom": 30, "band_gap_eV": 0.99, "magnetic_order": "antiferromagnetic", "kind_of_order_is_decided_in_this_method": false}, "notes_on_the_results": {"notes": ["The remaining notes are on the crystal's structure and ground state.", "The magnetic order is undecided, since the lowest states are too close to rank with confidence.", "The gap depends on the order: in r²SCAN and on the same k-points, another state, with a net moment of 1.0 μB per formula unit, has a gap that is 0.11 eV narrower."]}, "run_times": {"this_property": ["HSE06 single point with band energies (44 atoms, 20 k-points, bands at 6 k-points, spin-polarised): 58 s on 32 vCPUs (AMD EPYC)."]}}